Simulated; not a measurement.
{"formula": "Tl2NpSnS4", "space_group": "P2/m", "property": "magnetic ground state among collinear orders", "method": {"name": "r²SCAN+rVV10", "program": "dft", "known_error": "On compounds of Ce, Yb and the actinides in our tests, it told rightly whether a magnet has a net moment or is an antiferromagnet in 29 of 41, and gave moments to 30 of 43 that have no magnetic order."}, "notes": ["The moments are spins alone, and a site's is that within a sphere whose radius is about 0.4 of its atom's shortest bond.", "A label such as S1 counts that element's sites, in the structure's order.", "The values with spin–orbit coupling rest on a further run, with no atom moved and the spins started along c. All the others leave it out. A small change in an actinide's spin doesn't show that the coupling matters little.", "A partly filled 5f shell has several states in r²SCAN, and a calculation can end in one that is up to 0.1 eV per atom above the lowest, with another gap and another ranking of the magnetic orders.", "The moments on neptunium are the spins alone, without the orbital moment, which opposes the spin and is usually as large or larger. The real moments on neptunium, and their order, may be quite different, or they may vanish.", "r²SCAN puts the filled 5f levels of neptunium too high and the empty ones too low, so the real gap may be much wider than r²SCAN's."], "caution": "Some of these results are doubtful; see the notes after them.", "values": {"magnetic_order": "antiferromagnetic", "kind_of_order_is_decided_in_this_method": true, "net_moment_μB_per_formula_unit": 0.0, "site_moments_μB": {"Np": [2.99, -2.99], "S1": [0.05, -0.05], "S2": [0.05, -0.05]}, "with_spin_orbit": {"sizes_of_spin_moments_μB": {"Np": 2.83}}, "without_it_on_the_same_k_points": {"sizes_of_spin_moments_μB": {"Np": 2.99}}, "list_of_orders": [{"order": "the ground state's order (spins opposed in none of the Np–Np pairs at 4.07 Å, all at 7.18 Å and none at 7.62 Å)", "energy_meV_per_magnetic_atom": -4.5}, {"order": "spins opposed in none of the Np–Np pairs at 4.07 Å, all at 7.18 Å and all at 7.62 Å", "energy_meV_per_magnetic_atom": -3.6}, {"order": "spins opposed in none of the Np–Np pairs at 4.07 Å, none at 7.18 Å and all at 7.62 Å", "energy_meV_per_magnetic_atom": -2.1}, {"order": "parallel spins", "energy_meV_per_magnetic_atom": 0}, {"order": "spins opposed in all of the Np–Np pairs at 4.07 Å, all at 7.18 Å and none at 7.62 Å", "energy_meV_per_magnetic_atom": 2.2}]}, "structure": {"cell": {"a": 7.178, "b": 4.073, "c": 7.619, "beta": 107.32}, "sites": [["Tl", "1a", 0, 0, 0], ["Tl", "1e", 0.5, 0.5, 0], ["Np", "1f", 0, 0.5, 0.5], ["Sn", "1g", 0.5, 0, 0.5], ["S", "2m", 0.2213, 0, 0.7001], ["S", "2n", 0.2454, 0.5, 0.298]], "relaxed_in": "r²SCAN+rVV10", "starting_structure": "a calculated one from the Alexandria database"}, "ground_state": {"method": "r²SCAN+rVV10", "program": "dft", "energy_above_hull_meV_per_atom": 36}, "notes_on_the_results": {"notes": ["By their coarse meshes of k-points, the list's energies can be several meV off.", "Spins are parallel out to 4.07 Å, and opposed in all of the Np–Np pairs at 7.18 Å and in none at 7.62 Å. The spins form alternating (100) layers, 6.9 Å apart.", "This is the lowest state found from nine collinear starts. The list's distances and energies, per Np, are from rougher runs with fewer k-points, on the structure relaxed from parallel spins. With the full k-points, and relaxed only where that promised a gain, this state lies 4.3 meV per Np below parallel spins. Relaxing this order promised next to no gain, so its structure is the one to which the parallel start relaxed. The list leaves out further states, from +3.4 up."]}}